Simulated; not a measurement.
{"formula": "HgP2", "space_group": "P4_32_12", "property": "refractive index and optical absorption", "method": {"name": "r²SCAN by independent particles, moved to HSE06's gap, without excitons, local fields, phonons or spin–orbit coupling", "program": "dft", "known_error": "In our tests on 54 crystals with direct gaps over 1.2 eV, it missed the refractive index measured below the gap by 3% on average, while Abbe numbers were about a quarter too high, and absorption near the edge was often only half the measured."}, "notes": ["If p, d or f levels of Hg form a band edge, spin–orbit coupling mixes them, which can shrink the spread between polarisations.", "The onsets share the error of HSE06's gap. In our tests on 150 semiconductors to which it gave 1 to 4 eV, HSE06 missed the measured gap by 0.3 eV on average, and was up to about 1 eV too narrow in ionic ones.", "The remaining notes are on the crystal's structure and ground state.", "The gap in r²SCAN is typically 20 to 30% too narrow, by our tests."], "caution": "Some of these results are doubtful; see the notes after them.", "values": {"refractive_index_at_long_wavelengths": 3.31, "electronic_permittivity": 11.0, "refractive_index_at_589_nm": 4.25, "refractive_index_at_589_nm_by_polarisation": {"across c": 4.22, "along c": 4.3}, "birefringence_at_long_wavelengths": 0.024, "birefringence_at_589_nm": 0.085, "abbe_number": null, "onset_of_direct_absorption_at_1_per_μm_eV": 1.99, "onset_above_band_gap_eV": 0.17, "onset_of_direct_absorption_at_10_per_μm_eV": 2.28, "direct_absorption_at_589_nm_per_μm": 1.7, "efficiency_of_an_ideal_solar_cell_0.5_μm_thick_by_direct_absorption_percent": 20.8}, "structure": {"cell": {"a": 5.291, "c": 19.747}, "sites": [["Hg", "8b", 0.1294, 0.3486, 0.2047], ["P", "8b", 0.0181, 0.0192, 0.6257], ["P", "8b", 0.1892, 0.708, 0.4343]], "relaxed_in": "r²SCAN", "starting_structure": "a guess, made by putting other elements into another crystal's structure, and relaxing or resizing it with learned potentials"}, "ground_state": {"method": "r²SCAN", "program": "dft", "energy_above_hull_meV_per_atom": 0, "magnetic_order": "none"}, "notes_on_the_results": {"notes": ["Every transition is moved up by 0.47 eV, which makes the least direct gap 1.91 eV, as in HSE06. The band gap in HSE06 is 1.82 eV, and without phonons nothing is absorbed between the two.", "The transition across r²SCAN's least direct gap, at M, is allowed: its Kane energy 2|p|²/m is 2.16 eV, as a mean over polarisations (0.00 across c and 6.5 along c). Several states lie at each end, and the Kane energy is summed over those at one end.", "Some polarisation reaches 1 per μm at 1.92 eV, and at 2.14 eV all of them do, a spread of 0.22 eV. By axis, it is first reached at 2.14 eV across c and 1.92 eV along c.", "Up to 9 eV, the mean ε₂, smoothed by 0.1 eV, has peaks of 16 at 2.9 eV and 13 at 4.6 eV.", "Light of 589 nm lies above the direct gap, so the index there is the real part of a complex one, which we haven't tested and which can change fast with the wavelength. The mean index rises by 0.6697 from 656 to 486 nm, for an Abbe number of 4.9, which doesn't count, since the crystal absorbs at or near those wavelengths.", "Sunlight (AM1.5G) offers 19.1 mA/cm² above the band gap of 1.82 eV, of which a film 500 nm thick on a mirror, with no reflection at its front, absorbs 14.9 by direct transitions. With only the radiative loss of a perfect absorber with that gap, a film's efficiency would be 20.8%."]}, "run_times": {"this_property": ["HSE06 single point with band energies (24 atoms, 36 k-points, bands at 5 k-points): 62 s on 32 vCPUs (Intel Xeon).", "r²SCAN single point with independent-particle optics (24 atoms, 32 k-points, 16-point k-mesh for the optics, 223 bands, k·p interpolation between the k-points): 2.5 min on 4 vCPUs (Intel Xeon).", "r²SCAN single point with independent-particle optics (24 atoms, 32 k-points, 1 k-point for the optics, 35 empty bands): 66 s on 4 vCPUs (Intel Xeon).", "Together these used 48 vCPU-minutes."]}}